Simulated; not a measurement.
{"formula": "Na3(NH)(NH2)", "space_group": "Pm", "property": "relaxed structure and formation energy", "method": {"name": "r²SCAN", "program": "dft", "known_error": "On compounds other than oxides and halides in our tests, it missed measured formation enthalpies by 0.06 eV per atom and volumes by 1.6% on average. Its competing phases and elements may have used any of our builds. Put on one zero, their energies agreed within 0.13 meV per atom in nine of ten, but about one magnetic run in fifty ended in another state."}, "notes": ["A learned potential took the relaxation's first steps, and DFT finished it. No distortion of lower symmetry was looked for, except any that an order of spins or orbitals brings, so the crystal may be unstable against one.", "The hull is built from a list of measured and predicted phases of these elements, in the same method. Most of those were relaxed by a learned potential and then loosely by DFT, which in a few left the potential's cell as it was.", "The formation energy leaves out zero-point energy, which matters with so much hydrogen, and in our tests those of compounds rich in N–H bonds lay 0.06 to 0.19 eV per atom below their measured enthalpies.", "A label such as Na1 counts that element's sites, in the structure's order.", "The formation energy is relative to bcc Na, N₂ molecules and H₂ molecules.", "Our list of phases has no other structure of this formula, so none was compared."], "caution": "Some of these results are doubtful; see the notes after them.", "structure": {"cell": {"a": 4.333, "b": 3.937, "c": 5.855, "beta": 95.07}, "sites": [["Na", "1a", 0, 0, 0], ["Na", "1a", 0.1048, 0, 0.5296], ["Na", "1b", 0.4991, 0.5, 0.9284], ["N", "1a", 0.5199, 0, 0.2177], ["N", "1b", 0.0031, 0.5, 0.7589], ["H", "1b", 0.8248, 0.5, 0.6292], ["H", "2c", 0.5652, 0.2015, 0.3264]], "relaxed_in": "r²SCAN", "before_relaxation": {"source": "a calculated one, made by putting other elements into a structure from the Materials Project or the Crystallography Open Database and relaxing it with the learned potential PET-OMat", "space_group": "Pm", "cell": {"a": 4.401, "b": 4.013, "c": 6.008, "beta": 92.86}, "sites": [["Na", "1a", 0, 0, 0], ["Na", "1a", 0.1374, 0, 0.5395], ["Na", "1b", 0.5054, 0.5, 0.9172], ["N", "1a", 0.5021, 0, 0.2092], ["N", "1b", 0.0134, 0.5, 0.7611], ["H", "1b", 0.8597, 0.5, 0.6231], ["H", "2c", 0.5752, 0.1993, 0.3068]]}}, "values": {"formation_energy_eV_per_atom": -0.309, "energy_above_hull_meV_per_atom": 15, "cohesive_energy_eV_per_atom": 2.79, "band_gap_eV": 0.81, "gap_is_direct": false, "least_direct_gap_eV": 0.87, "density_g_per_cm3": 1.67, "volume_Å3_per_atom": 12.43, "magnetic_order": "none", "dimensions_of_bonding": 3, "is_polar": true, "nearest_neighbours_Å": {"N–H": 1.02, "Na–N": 2.29}, "neighbours": {"Na1 and Na3": "4 N at 2.29 to 2.59 Å [NaN₄ tetrahedron, uneven bonds, angles 99 to 131°]", "Na2": "4 N (2 at 2.44, 1 at 2.67 and 1 at 2.99 Å) [NaN₄, with angles of 99, 100, 107 and 123°]", "N1": "2 H at 1.02 Å (101° apart) and 6 Na at 2.49 to 2.99 Å", "N2": "1 H at 1.03 Å and 6 Na at 2.29 to 2.48 Å", "H1 and H2": "1 N at 1.02 to 1.03 Å"}, "shortest_distances_of_other_pairs_Å": {"Na–Na": 2.83}, "lowest_mixture_of_other_formulas": [{"formula": "NaNH2", "space_group": "Fddd", "share_of_atoms": 0.75, "formation_energy_eV_per_atom": -0.415, "structure_is_from": "the Materials Project"}, {"formula": "Na", "share_of_atoms": 0.156}, {"formula": "NaN2", "space_group": "P4/mmm", "share_of_atoms": 0.094, "formation_energy_eV_per_atom": -0.142, "structure_is_from": "OQMD"}], "energy_above_that_mixture_meV_per_atom": 15}, "notes_on_the_results": {"notes": ["Through its 4 N, Na1 shares edges with 6 Na, and corners with 8 Na (Na–N–Na 109 to 173°). Through its 4 N, Na2 shares edges with 2 Na, and corners with 16 Na (Na–N–Na 92 to 173°). Through its 4 N, Na3 shares edges with 4 Na, and corners with 12 Na (Na–N–Na 92 to 131°).", "The strongest bonds, judged by their lengths, form layers, but the longer bonds between those add up to enough for the network to count as three-dimensional. They wouldn't if all were about 0.1 Å longer, so calling it three-dimensional says little about how firmly the layers hold.", "The relaxed crystal is itself among the listed phases, one built by analogy.", "No moments survive from a start with parallel spins.", "The band gap is indirect, from the zone-boundary point k = (0.5, 0, −0.5) to Γ. The least direct gap lies at Γ. Here k is in the reciprocal axes of the conventional cell.", "At its size, the gap in r²SCAN is typically 20 to 40% too narrow, by our tests, and can be under half the real one."]}, "run_times": {"relaxation_and_ground_state": ["The learned potential PET-MAD, first guess at the structure, which DFT may not use (8 atoms): 19 s on 4 vCPUs (AMD EPYC).", "r²SCAN single point, 2 runs (8 atoms): 12 s (90 k-points, spin-polarised) and 17 s (360 k-points) on 4 vCPUs (Intel Xeon).", "r²SCAN relaxation (8 atoms, 200 k-points, 8 steps): 13 s on 16 vCPUs (Intel Xeon).", "r²SCAN single point with band energies (8 atoms, 210 k-points, bands at 339 k-points): 11 s on 16 vCPUs (Intel Xeon).", "r²SCAN single point with band energies (8 atoms, 210 k-points, bands at 10 k-points): 14 s on 4 vCPUs (Intel Xeon).", "Together these used 11 vCPU-minutes."]}}